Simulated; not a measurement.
{"formula": "Ni2Cu", "space_group": "P-3m1", "property": "magnetocrystalline anisotropy and orbital moments", "method": {"name": "r²SCAN with spin–orbit coupling, in the projected form, by second variation, summed by tetrahedra", "program": "dft", "known_error": "On 20 ferromagnetic metals in our tests, given their measured structures and orders, it had the measured easy direction for 16 and the anisotropy constant within a factor of two for 10, but another order can reverse its sign. r²SCAN has no unique form for spins that can tilt. On 60 random magnets with small cells, in the DFT code but with smearing, older PAW data and coarser k-meshes, the spin–orbit part in its multicollinear form, which we trust less, differed from the projected form's by a median of 21%, and had the other sign for 6. In the projected form, second variation came within 10% of self-consistent runs for 56 of the 58 of those that had both."}, "notes": ["The anisotropy is for 0 K, and includes the dipolar energy. We haven't tested the orbital moments against measurements.", "The remaining notes are on the crystal's structure and ground state.", "r²SCAN can give a metal moments that are too large, or that the real one lacks, and can choose the wrong order."], "structure": {"cell": {"a": 2.474, "c": 6.104}, "sites": [["Ni", "2d", "1/3", "2/3", 0.3376], ["Cu", "1a", 0, 0, 0]], "relaxed_in": "r²SCAN", "starting_structure": "a calculated one from the Alexandria database"}, "values": {"anisotropy_constant_MJ_per_m3": -0.66, "anisotropy_energy_meV_per_magnetic_atom": -0.066, "easy_plane_at_right_angles_to": "c", "direction_is_clear_of_the_k_point_error": true, "field_that_turns_it_out_of_the_plane_T": 3.7, "spin_magnetisation_T": 0.45, "orbital_moments_μB": {"spins along c": {"Ni": 0.052}, "spins along a": {"Ni": 0.052}}}, "ground_state": {"method": "r²SCAN", "program": "dft", "energy_above_hull_meV_per_atom": 37, "magnetic_order": "ferromagnetic"}, "notes_on_the_results": {"notes": ["Spin–orbit coupling is added to the collinear state by second variation. In r²SCAN the spin moments within atomic spheres are Ni 0.70 μB.", "The spins lie in the plane at right angles to c. Along c they cost 0.066 meV per magnetic atom more, so K = −0.66 MJ/m³, to within about 0.07 from the k-points and how they are summed.", "In meV per magnetic atom, the energy along a less that along c is made of −0.076 from spin–orbit coupling in second variation with smearing, +0.014 from removing the smearing and −0.004 from the dipolar fields between the atoms (without a sample's shape). Half the change in each element's spin–orbit energy is Ni −0.082, Cu +0.006. That splits what two elements cause together equally between them, and would add up to the first part if second order were exact.", "Orbital moments are means over a site's atoms, projected on orthogonalised (Löwdin) atomic orbitals, in second variation, and positive where parallel to the atom's spin.", "As a magnet it has no easy axis, and so no magnetic hardness.", "The dipolar part is summed over the spin density of the run without spin–orbit coupling. It leaves out each atom's field on itself, taking an atom to be all the points that lie nearest to it.", "In its projected form, r²SCAN sees the spin density only along the direction that is being tested, so a tilt of the spins away from that direction has no exchange field.", "The finest k-mesh has 30,375 points. The directions' energies are summed on it by tetrahedra, which have no smearing but converge more slowly with the k-mesh. The density, the spin and orbital moments and the elements' shares have a Gaussian smearing of 0.1 eV. The PAW data and the cutoff, of 528 eV, are the defaults of the DFT code."]}, "run_times": {"this_property": ["r²SCAN single point (3 atoms, 1,125 k-points, spin-polarised): 12 s on 4 vCPUs (Intel Xeon).", "NumPy and SciPy, dipolar sum over the spin density: 1 s on 4 vCPUs (Intel Xeon).", "r²SCAN single point with force-theorem magnetic anisotropy, continued from the converged state, 2 runs (3 atoms, 1,125 k-points, spin-polarised): 71 s (9,000-point k-mesh for the non-self-consistent bands) and 2.5 min (30,375-point k-mesh for the non-self-consistent bands) on 4 vCPUs (Intel Xeon).", "Together these used 15 vCPU-minutes."]}}